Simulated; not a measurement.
{"formula": "Sc2GeTe4", "space_group": "C2/m", "property": "point defect", "of": {"defect": "Te vacancy", "site": ["Te", "4i", 0.1211, 0, 0.4554]}, "method": {"name": "HSE06 supercell at one k-point, with the atoms held where r²SCAN+rVV10 left them after a search in PBEsol, and corrected for its size", "program": "VASP 6.6.1, with our DFT code for the band gap and the permittivities, and pydefect 0.10.1 for the correction", "known_error": "Seven anion vacancies' levels were 0.5 eV from measured ones on average."}, "notes": ["A shallow level's depth isn't the hybrid's own, since the model takes its mass and permittivity from the study in r²SCAN.", "The remaining notes are on the crystal's structure and ground state.", "With spin–orbit coupling a gap in r²SCAN+rVV10 is usually too narrow, so it needn't be nearer the real one than the gap without."], "caution": "Some of these results are doubtful; see the notes after them.", "values": {"host_band_gap_eV": 0.8, "stable_charges": [2, 1, 0], "further_charges_may_be_stable": true, "transition_levels": [{"charges": "+2/+1", "above_valence_band_eV": 0.8, "below_conduction_band_eV": 0.0, "kind": "shallow donor"}, {"charges": "+1/0", "above_valence_band_eV": 0.8, "below_conduction_band_eV": 0.0, "kind": "shallow donor"}]}, "structure": {"cell": {"a": 15.418, "b": 4.139, "c": 7.21, "beta": 116.27}, "sites": [["Sc", "4i", 0.2596, 0, 0.2782], ["Ge", "2a", 0, 0, 0], ["Te", "4i", 0.1211, 0, 0.4554], ["Te", "4i", 0.3653, 0, 0.0242]], "relaxed_in": "r²SCAN+rVV10", "starting_structure": "a calculated one from the Alexandria database"}, "ground_state": {"method": "r²SCAN+rVV10", "program": "our DFT code", "energy_above_hull_meV_per_atom": 52, "magnetic_order": "none"}, "notes_on_the_results": {"notes": ["Charges from +2 to 0 were calculated, in a supercell of 56 atoms whose images lie 11.0 Å apart. There, at one mean-value k-point, away from Γ, VASP relaxed nine defect structures with PBEsol, and then, with r²SCAN+rVV10, the best at each charge that the defect held. A relaxation stops, often at its first step in the second functional, once it is predicted to gain under 4 meV more in the first or 8 meV in the second, and that gain is counted. One that runs out of steps may have up to 50 meV left. The size correction (after Kumagai and Oba) uses a static permittivity of 24 to 72 by axis. Of two sites it is on the one that is lowest at a charge of +2, by 0.12 eV in PBEsol. Its other charges were started only there, and on another site its levels may differ.", "VASP then ran HSE06 on two of the defect's structures and on the perfect cell, with the atoms held. Those are the states that were stable in r²SCAN or might become so, and the hybrid hasn't tested any other charge. The valence-band top is the perfect cell's highest level, moved by r²SCAN's step from its k-point to the true top, and the gap of 0.8 eV is HSE06's by our DFT code. These values leave out spin–orbit coupling, which narrows the ground state's gap by 0.12 eV.", "As the Fermi level rises through the gap, the defect's charge seems to go from +2 to +1, then 0. (+2/+1) is shallow: no deeper state of its electron was found, and a hydrogen-like model with a calculated band mass of 0.32 free-electron masses binds it by under 0.01 eV. (+1/0) is shallow: no deeper state of its electron was found, and a hydrogen-like model with a calculated band mass of 0.32 free-electron masses binds it by under 0.01 eV. No negative state was found to be stable in the gap.", "Counting from the valence-band top, the study from r²SCAN+rVV10's energies, in the same gap, has (+2/0) at 0.67 eV.", "At a charge of +2, its 3 nearest Sc (at first 2.87 to 2.93 Å away) move about 0.35 Å outwards, and its nearest Ge (at first 2.97 Å away) moves about 0.15 Å outwards.", "No run was made at a negative charge, since the search stops where PBEsol shows no level of the defect's own for more electrons, so such a state isn't ruled out.", "The study in r²SCAN has these doubts, which the hybrid hasn't tested. With the Fermi level at the conduction-band bottom, Ge on Te's site and a distant vacancy of Ge together cost 2.9 eV less, so there this vacancy may turn into such a pair. A separate search, for the crystal's doping limits, found this defect lower, with a formation energy at the valence-band top of 3.07 eV at a charge of −1, 3.28 eV at −2 and 3.65 eV at −3, though perhaps on another site. So a stable charge or a level may be missing or wrong here.", "The remaining notes are on the crystal's structure and ground state.", "In r²SCAN+rVV10, a gap as narrow as this crystal's is often half the real one, or less."]}, "run_times": {"this_property": ["Our DFT code, r²SCAN single point, 2 runs (7 atoms): 8 s (48 k-points) and 14 s (200 k-points) on 4 vCPUs.", "Our DFT code, r²SCAN single point with band energies, 3 runs (7 atoms, 135 k-points): from 15 s (bands at 205 k-points) to 39 s (bands at 52 k-points) on 4 vCPUs, summing to 74 s.", "Our DFT code, HSE06 single point with band energies (7 atoms, 80 k-points, bands at 5 k-points): 1.9 min on 16 vCPUs (AMD EPYC).", "Our DFT code, r²SCAN single point with band energies (7 atoms, 108 k-points, bands at 4 k-points): 11 s on 4 vCPUs (AMD EPYC).", "Our DFT code, r²SCAN DFPT Γ-point phonons, permittivity and Born charges with their ground state (7 atoms, 135 k-points, 525-point k-mesh for the density and further k-points of its own for the field's response): 1.7 min on 16 vCPUs (Intel Xeon).", "pydefect, finite-size charge corrections, 8 runs: 2 to 3 s each on 4 vCPUs (AMD EPYC), summing to 18 s.", "Its runs, timed or not, include those on the perfect crystal, and the semilocal search for the defect's structures."]}}